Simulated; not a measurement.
{"formula": "Mn4SnH2Si4B2O18", "space_group": "P-1", "property": "electronic permittivity and Born charges", "method": {"name": "HSE06 perturbation theory, with the ions held, on the structure from r²SCAN+U (U = 1.7 eV on Mn), in its magnetic order", "program": "dft", "known_error": "In our tests of HSE06 on 15 magnetic insulators, beside four in which it gave no value or didn't finish, the electronic permittivity was typically 6% from the measured one, and no crystal's mean error was much over 10%, except in two compounds of Eu, whose values were 20 and 51% too high, but no tested crystal was molecular or hydrogen-bonded."}, "notes": ["The indices and the reflectance, at normal incidence, hold well below the gap and above the vibrations, and the polarisability is by Clausius and Mossotti's relation. A single permittivity is a mean over directions, and the single index and the reflectance follow from the mean electronic permittivity. The principal indices are listed lowest first, and the birefringence is their spread.", "Tensors have x along a and y in the plane of a and b, and a Born tensor is that of the atom at its site's listed position, with a row for each direction of the field. An element's sites are numbered in the structure's order.", "The structure's stability wasn't tested in HSE06.", "The values leave out spin–orbit coupling.", "The remaining notes are on the crystal's structure and ground state.", "In our tests on oxides of divalent Mn or Ni, the gap in r²SCAN with a U was mostly too narrow, by up to 1.8 eV.", "r²SCAN+U can choose the wrong magnetic order, or give one to a crystal that really has none."], "structure": {"cell": {"a": 6.99, "b": 7.37, "c": 7.678, "alpha": 78.27, "beta": 62.97, "gamma": 76.93}, "sites": [["Mn", "2i", 0.0415, 0.2878, 0.2638], ["Mn", "2i", 0.4547, 0.7234, 0.7357], ["Sn", "1a", 0, 0, 0], ["H", "2i", 0.3291, 0.9516, 0.3412], ["Si", "2i", 0.246, 0.6743, 0.2226], ["Si", "2i", 0.3168, 0.3269, 0.7572], ["B", "2i", 0.1795, 0.1239, 0.5686], ["O", "2i", 0.0239, 0.7472, 0.4101], ["O", "2i", 0.1464, 0.9571, 0.709], ["O", "2i", 0.1574, 0.2204, 0.963], ["O", "2i", 0.2495, 0.55, 0.734], ["O", "2i", 0.2507, 0.8052, 0.0223], ["O", "2i", 0.2824, 0.4552, 0.2065], ["O", "2i", 0.2815, 0.0839, 0.3606], ["O", "2i", 0.3332, 0.2291, 0.5765], ["O", "2i", 0.4354, 0.7254, 0.2639]], "relaxed_in": "r²SCAN+U (U = 1.7 eV on Mn)", "starting_structure": "a measured one from the Crystallography Open Database"}, "values": {"electronic_permittivity": 2.88, "refractive_index": 1.7, "principal_refractive_indices": [1.687, 1.701, 1.703], "birefringence": 0.016, "reflectance_below_the_gap": 0.067, "electronic_polarisability_Å3_per_formula_unit": 31.3, "electronic_permittivity_tensor": [[2.9, 0, 0], [0, 2.89, 0.01], [0, 0.01, 2.85]], "born_charges_e": [{"site": "Mn1", "mean": 2.39, "tensor": [[2.62, 0.08, 0.23], [0.13, 2.21, 0.02], [0.34, 0.03, 2.36]]}, {"site": "Mn2", "mean": 2.38, "tensor": [[2.56, -0.08, -0.25], [-0.11, 2.2, 0.02], [-0.31, 0.03, 2.4]]}, {"site": "Sn", "mean": 3.97, "tensor": [[3.75, 0.03, 0], [-0.08, 4.3, -0.09], [0, -0.24, 3.87]]}, {"site": "H", "mean": 0.64, "tensor": [[0.38, -0.03, -0.01], [-0.02, 1.13, 0.28], [-0.01, 0.31, 0.42]]}, {"site": "Si1", "mean": 3.25, "tensor": [[3.32, -0.16, 0.25], [-0.14, 3.33, -0.01], [0.06, -0.06, 3.11]]}, {"site": "Si2", "mean": 3.26, "tensor": [[3.37, 0.13, -0.22], [0.15, 3.33, -0.18], [-0.1, 0, 3.09]]}, {"site": "B", "mean": 2.41, "tensor": [[2.45, -0.05, -0.02], [0.02, 2.34, -0.23], [-0.05, -0.35, 2.44]]}, {"site": "O1", "mean": -1.82, "tensor": [[-1.88, 0.69, 0.3], [0.56, -1.6, -0.29], [0.18, -0.27, -1.99]]}, {"site": "O2", "mean": -1.86, "tensor": [[-1.43, -0.03, -0.01], [-0.02, -2.07, 0.36], [-0.01, 0.43, -2.07]]}, {"site": "O3", "mean": -1.88, "tensor": [[-1.6, -0.6, 0.35], [-0.55, -1.78, 0.28], [0.22, 0.24, -2.26]]}, {"site": "O4", "mean": -1.81, "tensor": [[-1.89, 0.05, 0.02], [0.08, -2.39, 0.12], [0.01, 0.04, -1.15]]}, {"site": "O5", "mean": -1.88, "tensor": [[-1.6, 0.63, -0.29], [0.56, -1.8, 0.24], [-0.16, 0.26, -2.24]]}, {"site": "O6", "mean": -1.81, "tensor": [[-1.9, -0.03, -0.02], [-0.07, -2.3, 0.09], [0, 0.13, -1.25]]}, {"site": "O7", "mean": -1.52, "tensor": [[-1.31, 0.01, -0.03], [-0.02, -1.55, -0.24], [-0.03, -0.22, -1.69]]}, {"site": "O8", "mean": -1.83, "tensor": [[-1.94, -0.65, -0.21], [-0.56, -1.55, -0.25], [-0.09, -0.26, -2.0]]}, {"site": "O9", "mean": -1.92, "tensor": [[-3.03, 0.01, -0.08], [0.03, -1.63, -0.16], [-0.06, -0.19, -1.11]]}]}, "ground_state": {"method": "r²SCAN+U", "program": "dft", "energy_above_hull_meV_per_atom": 0, "magnetic_order": "ferrimagnetic"}, "notes_on_the_results": {"notes": ["The remaining notes are on the crystal's structure and ground state.", "Its opposed Mn moments are equal, as in an antiferromagnet, and it counts as ferrimagnetic only because no symmetry relates their sites."]}, "run_times": {"this_property": ["HSE06 single point (31 atoms, 8 k-points, spin-polarised): 76 s on 16 vCPUs (Intel Xeon).", "HSE06 DFPT permittivity and Born charges with their ground state (31 atoms, 8 k-points, further k-points of its own for the field's response, spin-polarised): 19 min on 16 vCPUs (Intel Xeon).", "Together these used 5.4 vCPU-hours."]}}